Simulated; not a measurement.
{"formula": "Al2TiI4Br4", "space_group": "C2/m", "property": "refractive index and optical absorption", "method": {"name": "r²SCAN+U+rVV10 by independent particles, moved to HSE06's gap, without excitons, local fields, phonons or spin–orbit coupling", "program": "dft", "known_error": "We have no test on magnets, and in our tests on 54 other crystals with direct gaps over 1.2 eV, it missed the refractive index measured below the gap by 3% on average."}, "notes": ["In a magnet one shift for all transitions is crude, and those within an ion's own shell, which colour many such crystals, are missing. Local fields would lower the index and the absorption most for light polarised perpendicular to its chains. If p, d or f levels of I form a band edge, spin–orbit coupling mixes them, which can brighten a weak or forbidden transition, though not one that parity forbids, and can shrink the spread between polarisations.", "The onsets share the error of HSE06's gap. In our tests on 44 magnetic insulators of 3d metals, HSE06 missed the measured gap, mostly an edge of absorption, by 0.7 eV on average, and was usually too wide.", "The remaining notes are on the crystal's structure and ground state.", "In our tests on five chlorides and bromides, the gap in r²SCAN with a U was up to 1.5 eV too narrow.", "r²SCAN+U+rVV10 can choose the wrong magnetic order, or give one to a crystal that really has none."], "caution": "The crystal's structure or ground state is in some doubt; see the notes after the results.", "values": {"refractive_index_at_long_wavelengths": 1.93, "electronic_permittivity": 3.74, "refractive_index_at_589_nm": 1.99, "refractive_index_at_589_nm_by_polarisation": {"at 45° from a": 1.95, "along b": 1.98, "at 38° from c": 2.03}, "birefringence_at_long_wavelengths": 0.073, "birefringence_at_589_nm": 0.082, "abbe_number": 24, "onset_of_direct_absorption_at_1_per_μm_eV": 4.07, "onset_above_band_gap_eV": 1.13, "onset_of_direct_absorption_at_10_per_μm_eV": 4.25, "direct_absorption_at_589_nm_per_μm": 0, "efficiency_of_an_ideal_solar_cell_0.5_μm_thick_by_direct_absorption_percent": 0.6}, "structure": {"cell": {"a": 13.918, "b": 8.37, "c": 6.637, "beta": 96.73}, "sites": [["Al", "4i", 0.1799, 0, 0.6276], ["Ti", "2a", 0, 0, 0], ["I", "8j", 0.0943, 0.2394, 0.7681], ["Br", "4i", 0.1645, 0, 0.2713], ["Br", "4i", 0.3418, 0, 0.7243]], "relaxed_in": "r²SCAN+U+rVV10 (U = 1.4 eV on Ti)", "starting_structure": "a calculated one from the Open Quantum Materials Database"}, "ground_state": {"method": "r²SCAN+U+rVV10", "program": "dft", "energy_above_hull_meV_per_atom": 1, "magnetic_order": "antiferromagnetic"}, "notes_on_the_results": {"notes": ["Every transition is moved up by 0.61 eV, which makes the least direct gap 2.99 eV, as in HSE06. The band gap in HSE06 is 2.94 eV, and without phonons nothing is absorbed between the two.", "The transition across r²SCAN+U+rVV10's least direct gap is forbidden or nearly so: its Kane energy 2|p|²/m is under 0.01 eV. The first transition at that point whose mean Kane energy is 1 eV or more lies 2.65 eV higher.", "Direct absorption that is under 1 per μm, but can still matter in a thick piece, begins at the least direct gap of 2.99 eV.", "Some polarisation reaches 1 per μm at 3.56 eV, and at 4.25 eV all of them do, a spread of 0.69 eV. The first polarisation lies at 28° from c and the last at 3° from b, 88° apart. In between, the strongest absorption falls back to 0.85 per μm, at 3.64 eV.", "Up to 10 eV, the mean ε₂, smoothed by 0.1 eV, has peaks of 0.54 at 4.3 eV and 6.1 at 8.0 eV.", "Sunlight (AM1.5G) offers 2.2 mA/cm² above the band gap of 2.94 eV, of which a film 500 nm thick on a mirror, with no reflection at its front, absorbs 0.3 by direct transitions. With only the radiative loss of a perfect absorber with that gap, a film's efficiency would be 0.6%.", "The remaining notes are on the crystal's structure and ground state.", "The crystal's relaxation moved far from the starting structure."]}, "run_times": {"this_property": ["HSE06 single point with band energies (22 atoms, 12 k-points, bands at 7 k-points, spin-polarised): 79 s on 32 vCPUs (Intel Xeon).", "r²SCAN+U+rVV10 single point with independent-particle optics (22 atoms, 64 k-points, 32-point k-mesh for the optics, 255 bands, k·p interpolation between the k-points, spin-polarised): 3.4 min on 16 vCPUs (Intel Xeon).", "r²SCAN+U+rVV10 single point with independent-particle optics (22 atoms, 64 k-points, 1 k-point for the optics, 55 empty bands, spin-polarised): 3.2 min on 16 vCPUs (Intel Xeon).", "Together these used 2.5 vCPU-hours."]}}